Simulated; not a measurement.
{"formula": "KDyMgBr6", "space_group": "P-31c", "property": "relaxed structure and formation energy", "method": {"name": "r²SCAN+rVV10", "program": "our DFT code"}, "notes": ["A learned potential took the relaxation's first steps, and DFT finished it. No distortion of lower symmetry was looked for, except any that an order of spins or orbitals brings, so the crystal may be unstable against one.", "The hull is built from a list of measured and predicted phases of these elements, in the same method. Most of those were relaxed by a learned potential and then loosely by DFT, which in a few left the potential's cell as it was.", "Our list of phases has no other structure of this formula, so none was compared.", "Dy is calculated as trivalent, with its 4f electrons held in the core, so their moment and levels are left out. Its PAW file is pslibrary's, regenerated with an added f projector that was set by agreement with VASP.", "Holding 4f in the core leaves false steps in formation energy from one lanthanide to the next. The energy above the hull mostly cancels these steps. A frozen 4f shell overstates the lanthanides' contraction. In our r²SCAN tests against measured cells, insulators' volumes were typically 2% too large with Pr or Nd and 1 to 2% too small with Dy to Tm, against 0.5% too large with Y, La or Lu.", "The gap in r²SCAN+rVV10 is usually too narrow, but the 4f levels that are left out, above all Pr's and Tb's, can really lie inside a wide gap, and make the real one narrower still."], "structure": {"cell": {"a": 7.058, "c": 13.838}, "sites": [["K", "2b", 0, 0, 0], ["Dy", "2c", "1/3", "2/3", 0.25], ["Mg", "2d", "2/3", "1/3", 0.25], ["Br", "12i", 0.0119, 0.3756, 0.6363]], "relaxed_in": "r²SCAN+rVV10", "before_relaxation": {"source": "a calculated one from the Alexandria database", "space_group": "P-31c", "cell": {"a": 7.161, "c": 14.591}, "sites": [["K", "2b", 0, 0, 0], ["Dy", "2c", "1/3", "2/3", 0.25], ["Mg", "2d", "2/3", "1/3", 0.25], ["Br", "12i", 0.0109, 0.3769, 0.6414]]}}, "values": {"formation_energy_eV_per_atom": -1.959, "energy_above_hull_meV_per_atom": 23, "band_gap_eV": 4.87, "gap_is_direct": false, "least_direct_gap_eV": 4.9, "density_g_per_cm3": 3.92, "volume_Å3_per_atom": 33.17, "magnetic_order_without_4f_moments": "none", "dimensions_of_bonding": 3, "is_polar": false, "nearest_neighbours_Å": {"Mg–Br": 2.68, "Dy–Br": 2.79, "K–Br": 3.22}, "neighbours": {"K": "6 Br at 3.22 Å [KBr₆ octahedron]", "Dy": "6 Br at 2.79 Å [DyBr₆ octahedron, angles 82 to 97°]", "Mg": "6 Br at 2.68 Å [MgBr₆ octahedron, angles 86 to 97°]", "Br": "1 Mg at 2.68 Å, 1 Dy at 2.79 Å and 1 K at 3.22 Å"}, "lowest_mixture_of_other_formulas": [{"formula": "K2DyBr5", "space_group": "Pnma", "share_of_atoms": 0.444, "formation_energy_eV_per_atom": -2.111, "structure_is_by_analogy": true}, {"formula": "MgBr2", "space_group": "P-3m1", "share_of_atoms": 0.333, "formation_energy_eV_per_atom": -1.71, "structure_is_from": "the Materials Project"}, {"formula": "DyBr3", "space_group": "Cmcm", "share_of_atoms": 0.222, "formation_energy_eV_per_atom": -2.133, "structure_is_by_analogy": true}], "energy_above_that_mixture_meV_per_atom": 23}, "notes_on_the_results": {"notes": ["Through its 6 Br, Dy shares edges with 3 Mg. Through its 6 Br, Mg shares edges with 3 Dy. That count leaves out K.", "The formation energy is relative to bcc K, hcp Dy (taken without spin, though weak 5d moments would lower that metal by about 20 meV per atom in r²SCAN with 4f frozen), hcp Mg and solid Br₂.", "No moments survive from a start with parallel spins.", "The band gap is indirect, from M to Γ. The least direct gap lies at Γ."], "on_the_method": {"known_error": "On compounds with a large volume per atom in our tests, it missed measured formation enthalpies by 0.06 eV per atom and volumes by 1.7% on average. Its competing phases and elements may have used any of our builds. Put on one zero, their energies agreed within 0.13 meV per atom in nine of ten, but about one magnetic run in fifty ended in another state."}}, "run_times": {"relaxation_and_ground_state": ["The learned potential PET-OMat, first guess at the structure, which DFT may not use (18 atoms): 6 s on 4 vCPUs (Intel Xeon).", "Our DFT code, r²SCAN+rVV10 single point, 2 runs (18 atoms): 9 s (75 k-points) and 25 s (32 k-points, spin-polarised) on 16 vCPUs (Intel Xeon).", "Our DFT code, r²SCAN+rVV10 relaxation (18 atoms, 32 k-points, 7 steps): 16 s on 16 vCPUs (Intel Xeon).", "Our DFT code, r²SCAN+rVV10 single point with band energies, 2 runs (18 atoms, 32 k-points): 10 s (bands at 9 k-points) and 18 s (bands at 29 k-points) on 16 vCPUs (Intel Xeon).", "Together these used 21 vCPU-minutes."]}}